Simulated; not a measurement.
{"formula": "NiSbF", "space_group": "Pmn2_1", "property": "orbital make-up of the electronic states", "method": {"name": "r²SCAN, with Löwdin's projections of the states", "program": "our DFT code", "known_error": "In our tests on 61 crystals, our DFT code and VASP agreed within 0.05 eV on a centre and 1 point on a share nine times in ten, but another choice of orbitals often changes a share by 10 to 60% of itself, and typically moves a centre by 0.1 eV, or by 0.3 for an early metal's d and 0.7 for a metal's p."}, "notes": ["Our DFT code projects the states on free atoms' orbitals, made orthogonal by Löwdin's method, and our own script averages over energy, so counts and shares are approximate.", "A shell's centre is the mean energy of the middle 80% of its filled states, over all its element's atoms, and its marks are the means around their 10% and 90% points. Its count includes its share of the bonds, so a formally empty shell has one too.", "What a shell has below the lowest energy that is counted, as in the 2s bands of N, O and F, is left out, so its count can be short.", "Energies are from the Fermi level, and states are counted down to −12 eV, or −17 for Sb 5s. A shell may have gaps between its marks, so its centre is a mean and needn't be a level. Weight in a distant band can pull a mark far out, and the centre too.", "Densities of states are of both spins, and are converged to about 5%, except beside narrow peaks and in dips. Those at the Fermi level are averaged over about 0.1 eV, so beside a steep edge they take in its tail.", "The rest of the states lies in shells that aren't named, such as most elements' outer s, or in no orbital, as between the atoms. Most metals' empty p shells aren't projected on, so their neighbours' counts and shares take in part of that weight.", "These states are calculated without spin–orbit coupling, which would split Sb 5p.", "The remaining notes are on the crystal's structure and ground state.", "Without a U, r²SCAN can turn an insulating oxide or halide with moments into a metal.", "r²SCAN can give a metal moments that are too large, or that the real one lacks, and can choose the wrong order."], "caution": "The crystal's structure or ground state is in some doubt; see the notes after the results.", "values": {"filled_shells": {"Ni 3d": {"electrons_per_atom": 8.6, "centre_eV": -2.3, "lower_mark_eV": -4.5, "upper_mark_eV": -1.2}, "Sb 5s": {"electrons_per_atom": 1.8, "centre_eV": -9.51, "lower_mark_eV": -12.2, "upper_mark_eV": -3.9}, "Sb 5p": {"electrons_per_atom": 3.3, "centre_eV": -3.41, "lower_mark_eV": -7.8, "upper_mark_eV": -0.9}, "F 2p": {"electrons_per_atom": 5.7, "centre_eV": -5.81, "lower_mark_eV": -6.8, "upper_mark_eV": -3.4}}, "states_at_the_fermi_level_per_eV_per_atom": 0.22, "mean_states_per_eV_per_atom_in_ranges_from_the_fermi_level": {"−1.5 to 0 eV": 0.55, "−0.3 to 0 eV": 0.13, "0 to 0.3 eV": 0.4, "0 to 1.5 eV": 0.43}, "shares_at_the_fermi_level_percent": {"Ni 3d": 48, "Sb 5p": 39, "Sb 5s": 5, "F 2p": 3, "the rest": 4}, "states_at_the_fermi_level_per_eV_per_atom_of_its_element": {"Ni 3d": 0.31, "Sb 5s": 0.031, "Sb 5p": 0.25, "F 2p": 0.021}}, "structure": {"cell": {"a": 3.547, "b": 6.05, "c": 4.73}, "sites": [["Ni", "2a", 0, 0.1865, 0], ["Sb", "2a", 0, 0.5724, 0.2392], ["F", "2a", 0, 0.946, 0.7081]], "relaxed_in": "r²SCAN", "starting_structure": "a calculated one from the Open Quantum Materials Database"}, "ground_state": {"method": "r²SCAN", "program": "our DFT code", "energy_above_hull_meV_per_atom": 446, "magnetic_order": "antiferromagnetic"}, "notes_on_the_results": {"notes": ["Within 1.5 eV of the Fermi level the density of states, per eV and atom and averaged over about 0.1 eV, is highest (1.39) at the lower end of that range. Within 1.5 eV of the Fermi level it is lowest (0.11) at −0.25 eV.", "The remaining notes are on the crystal's structure and ground state.", "The crystal's relaxation moved far from the starting structure."]}, "run_times": {"this_property": ["Our DFT code, r²SCAN single point with density of states (6 atoms, 480 k-points, 2,926-point k-mesh for the density of states, spin-polarised): 87 s on 16 vCPUs (AMD EPYC)."]}}